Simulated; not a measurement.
{"formula": "Ni5Sb", "space_group": "Cmmm", "property": "optical response and colour of a metal", "method": {"name": "r²SCAN", "program": "dft", "known_error": "In our tests on 21 metals, its reflectance near 633 nm missed the measured one by 4 percentage points in the median, but by 19 to 28 in copper, TiN and AuAl₂, and in an earlier test by 38 in VN."}, "notes": ["The spectrum is that of independent particles, without local fields or spin–orbit coupling. The free electrons' damping isn't calculated, but taken as 0.1 eV. The transitions between bands are smeared by 0.1 eV, and their lifetimes, which would smooth peaks and dips, are left out.", "A reflectance is a flat surface's at normal incidence, and the colour is that of its mirror reflection in daylight. They and ε are means over polarisations. The film is free-standing and has that mean ε, and the sunlight is AM1.5G. The sphere is far smaller than the wavelength, and a value for a range is a mean over photon energy.", "These are the figures of the magnetic order that is given, and can change much with that order. The plasma energy and colour can be far off if the moments are false.", "The lowest plasmon is taken as the first energy at which ε₁ rises through zero with an ε₂ under 2, or under 5 if that zero is sharp. The strongest peak of energy loss can lie far higher. Over 8 eV ε₁ often grazes zero, so the plasmon can be many eV wide, and another zero could have counted. Its energy hasn't been tested against measurement."], "caution": "The crystal's structure or ground state is in some doubt; see the notes after the results.", "structure": {"cell": {"a": 3.666, "b": 10.689, "c": 3.64}, "sites": [["Ni", "2a", 0, 0, 0], ["Ni", "4i", 0, 0.3265, 0], ["Ni", "4j", 0, 0.1715, 0.5], ["Sb", "2c", 0.5, 0, 0.5]], "relaxed_in": "r²SCAN", "starting_structure": "a calculated one from the Alexandria database"}, "values": {"unscreened_plasma_energy_of_free_electrons_eV": 4.12, "least_unscreened_plasma_energy_over_polarisations_eV": 3.79, "polarisation_of_plasmon_and_onset": "along c", "lowest_plasmon_eV": 17.07, "interband_onset_eV": null, "reflectance_percent": {"450 nm": 56, "550 nm": 63, "633 nm": 65, "650 nm": 65}, "permittivity_at_633_nm": {"ε1": -9.6, "ε2": 22}, "interband_ε2": {"0.5 eV": 95, "0.75 eV": 62, "1 eV": 41, "1.25 eV": 35, "1.5 eV": 29, "2 eV": 21, "3 eV": 8.9, "5 eV": 8.2}, "plasmonic_quality_−ε1/ε2_at_633_nm": 0.43, "colour_CIELAB": {"L*": 83, "a*": -1, "b*": 6, "C*": 6}, "sunlight_absorbed_by_an_opaque_piece_percent": 35, "daylight_through_a_10_nm_film_percent": 24, "width_of_hyperbolic_range_eV": 0.0, "absorption_of_a_small_sphere_in_water_um2_per_um3": {"400 to 700 nm": 20, "700 to 1350 nm": 4.3}, "mean_interband_ε2_from_800_to_2500_nm": 49}, "ground_state": {"method": "r²SCAN", "program": "dft", "energy_above_hull_meV_per_atom": 61, "magnetic_order": "ferromagnetic"}, "notes_on_the_results": {"notes": ["The free electrons' plasma energy is 4.12 eV (3.8 along a, 3.8 along b and 4.7 along c). The plasmon is given for light polarised along c, where the crystal conducts best. That polarisation's ε₁ first rises through zero at 3.72 eV, but with an ε₂ of 6.8 that is too damped to count as a plasmon. The lowest zero that is sharp, or has little loss, is the plasmon at 17.07 eV.", "Up to 8 eV, the mean ε₂ of the transitions between bands has a local peak of 8.4 at 5.2 eV. For light polarised along c, the ε₂ of the transitions between bands is already over 1 at 0.3 eV, the lowest energy that is looked at, so no onset is given. A clear window, in which it stays under 1 just above the plasmon, is looked for only where the plasmon lies under 5 eV.", "At 633 nm, depending on the polarisation, it reflects 64% along a, 66% along b and 64% along c, a contrast of 3 points by the unrounded values.", "Between 0.5 and 5 eV, a small sphere of it in water absorbs with its most prominent peak at 3.75 eV, where its cross-section for each volume is 50 μm² per μm³ and ε is −1.1 + 6.1i for the polarisation that absorbs most. The sphere's plasmon needs ε₁ near −3.5 and a small ε₂.", "From 5.37 eV to 6.16 eV, ε₁ is negative for one polarisation and positive for another, and that is the widest of several such stretches. But to count as hyperbolic it has to be larger in size than ε₂ in both, and no such range is 0.05 eV wide. Within that stretch it comes nearest at 5.57 eV, where ε is 1.1 + 8.3i along a, −1.1 + 8.5i along b and 0.76 + 7.9i along c.", "The remaining notes are on the crystal's structure and ground state.", "Another structure of this formula, one from Alexandria in space group C2/m, lies 7 meV per atom below the crystal.", "DFT often gives a metal weak moments that the real one lacks, so this one's may not be real."]}, "run_times": {"this_property": ["r²SCAN single point with independent-particle optics (6 atoms, 1,536 k-points, 104 bands, k·p interpolation between the k-points, spin-polarised): 69 s on 16 vCPUs (AMD EPYC)."]}}